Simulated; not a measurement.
{"material": "amorphous Si₆₈B₂₂Al₁₀ oxide", "family": "silicate glasses and oxynitrides", "design": {"base": "Si", "second": "Al", "second_percent": 10, "third": "B", "third_percent": 22, "fourth": null, "fourth_percent": 0, "nitrogen": 0}, "nominal_atomic_percent": {"Al": 3.52, "B": 7.75, "O": 64.79, "Si": 23.94}, "method": "One cell of this glass, which learned potentials quenched from the melt and DFT then relaxed. One cell's values scatter about the glass's. Springs kept the hot anions from pairing. So fast a quench leaves more disorder than a real glass has, and the composition may really crystallise or unmix. VASP then calculated the cells in r²SCAN+rVV10 at one k-point, without spin. A cell counts as relaxed if no force is over 0.15 eV/Å. A learned potential proposes how the ions follow a strain or a field, and directions in which it slides are pinned. That can leave one cell's modulus a fifth too high. The moduli are Voigt's averages, an upper bound. Neighbours are counted within 1.32 times the cation's usual distance to its three nearest anions, and their means are over the cations. The mean bond length averages each kind of bond's median. The formation energy is from the elements' crystals and molecules, whose runs had their own cutoff and k-meshes, with no correction. The electrons' responses are plain r²SCAN's. The spectrum is of independent electrons on a finer mesh, with the empty bands raised by HSE06's shift. Tauc's line is fitted where α is 30,000 to 200,000 per cm, and no gap is given where it ends well below the cells' lowest transitions. The index is at 633 nm, from ε∞ in a finite field, with that spectrum's dispersion.", "check_against_measurements": {"summary": "Against measurements on dense films and bulk glasses of oxides and oxynitrides, this method's mean error, and its root-mean-square error in a change, were: density 1% low and 5% (45 cases); Young's modulus 18% low and 21% (29 cases); index 1% high and 3% (34 cases); dielectric constant κ 3% low and 37% (76 cases); Tauc gap 13% low and 23% (31 cases, and 1 with no value). Over amorphous materials of all sorts, they were 1% high and 2% for 50 bond lengths, and 1% high and 13% for 53 coordination numbers. No formation energy or thermal conductivity was compared.", "properties": {"density": {"bar": "met", "least_change_taken_as_resolved": "12%"}, "Young's modulus": {"bar": "missed, with an error in a change of 21% (23% among films), against a bar of 11% and 64% for predicting no change", "least_change_taken_as_resolved": "26%"}, "refractive index": {"bar": "missed, with an error in a change of 4.1% among films, against a bar of 3.5% and 19% for predicting no change", "least_change_taken_as_resolved": "7%"}, "dielectric constant κ": {"bar": "missed, with an error in a change of 37% (45% among films), against a bar of 15% and 90% for predicting no change", "least_change_taken_as_resolved": "57%"}, "Tauc gap": {"bar": "missed, with an error in a change of 23%, against a bar of 9% and 39% for predicting no change", "least_change_taken_as_resolved": "26%"}, "mean bond length": {"bar": "missed, with an error in a change of 2.7% among films, against a bar of 2% and 22% for predicting no change", "least_change_taken_as_resolved": "4%"}, "mean coordination number": {"bar": "missed, with an error in a change of 13% (15% among films), against a bar of 10% and 69% for predicting no change", "least_change_taken_as_resolved": "17%"}}}, "atoms_in_the_cell": {"Al": 4, "B": 8, "O": 66, "Si": 24}, "density_g_per_cm3": 2.47, "youngs_modulus_gpa": 88.033, "mean_coordination": 3.833, "mean_bond_length_angstrom": 1.59, "formation_energy_ev_per_atom": -2.895, "static_dielectric_constant": 4.563, "refractive_index": 1.533, "tauc_gap_ev": 7.599, "bulk_modulus_gpa": 55.704, "shear_modulus_gpa": 35.595, "electronic_dielectric_constant": 2.323, "hse06_gap_between_levels_at_gamma_ev": 6.856, "failures": [], "structure_from_the_learned_potential": {"cubic_cell_side_angstrom": 10.899, "positions_angstrom": {"Al": [[1.217, 5.373, 10.04], [10.493, 0.617, 10.119], [0.948, 4.35, 7.429], [3.907, 0.457, 2.235]], "B": [[10.014, 3.337, 9.331], [7.375, 5.514, 0.285], [10.878, 7.093, 0.752], [1.274, 0.441, 1.356], [9.311, 9.145, 9.07], [0.08, 9.176, 2.135], [4.971, 2.799, 6.868], [8.057, 10.522, 10.659]], "O": [[9.703, 4.755, 3.656], [2.508, 1.258, 6.259], [7.104, 0.938, 5.15], [6.358, 10.576, 7.345], [8.543, 9.627, 4.742], [2.206, 1.332, 1.985], [7.654, 6.031, 8.087], [7.826, 0.324, 2.706], [6.837, 5.068, 4.027], [10.863, 0.455, 6.514], [8.525, 4.844, 5.925], [6.169, 2.308, 7.302], [10.836, 3.077, 6.685], [1.779, 9.714, 5.495], [8.272, 5.067, 1.253], [5.624, 8.064, 2.115], [3.42, 3.557, 1.948], [2.221, 8.948, 10.104], [8.186, 9.533, 9.687], [0.744, 10.384, 2.164], [4.745, 5.705, 1.311], [6.047, 9.817, 3.96], [9.124, 0.322, 0.167], [1.817, 10.473, 8.063], [5.764, 5.567, 6.407], [5.708, 7.339, 4.636], [9.593, 3.181, 10.667], [4.038, 5.31, 4.427], [1.04, 0.715, 0.084], [1.96, 4.784, 6.123], [4.14, 9.297, 6.485], [9.29, 8.197, 8.125], [4.464, 7.891, 10.727], [10.574, 9.809, 9.324], [0.356, 4.047, 9.179], [2.646, 7.219, 5.594], [10.871, 8.465, 0.976], [5.386, 1.261, 1.979], [5.97, 7.992, 7.767], [6.845, 10.815, 0.285], [4.148, 3.479, 7.711], [8.562, 1.314, 7.188], [0.986, 7.956, 7.954], [2.222, 5.378, 0.529], [3.727, 10.244, 0.885], [10.336, 5.858, 7.455], [10.481, 8.691, 3.296], [4.051, 3.932, 10.307], [4.509, 9.86, 9.091], [2.322, 2.78, 4.171], [4.994, 5.8, 8.789], [2.369, 5.165, 8.649], [0.715, 3.643, 2.277], [10.768, 6.221, 1.791], [7.115, 4.434, 10.352], [10.377, 7.957, 5.776], [3.723, 0.588, 3.971], [7.558, 2.412, 1.219], [0.107, 6.678, 10.366], [1.44, 5.679, 3.757], [8.563, 7.018, 4.233], [3.691, 8.782, 3.846], [8.999, 3.805, 8.429], [4.598, 2.561, 5.577], [10.378, 1.819, 8.85], [6.848, 6.757, 0.201]], "Si": [[1.525, 0.03, 6.528], [7.414, 10.629, 4.137], [8.8, 5.074, 7.483], [3.623, 4.662, 0.797], [3.08, 8.753, 5.365], [5.238, 9.439, 7.691], [10.125, 1.739, 7.191], [0.201, 5.094, 2.88], [5.404, 7.107, 0.848], [9.47, 8.332, 4.484], [1.24, 9.239, 8.901], [8.411, 5.403, 4.396], [2.525, 5.708, 4.977], [2.11, 2.896, 2.592], [6.098, 6.387, 7.769], [8.19, 3.616, 0.429], [6.877, 0.99, 1.549], [7.03, 1.044, 6.756], [3.916, 4.597, 8.837], [10.491, 7.497, 7.291], [3.33, 1.77, 4.956], [5.27, 8.48, 3.611], [5.558, 5.742, 4.815], [3.783, 9.331, 10.467]]}}, "structure_relaxed_by_dft": {"cubic_cell_side_angstrom": 10.896, "positions_angstrom": {"Al": [[1.217, 5.37, 10.037], [10.49, 0.609, 10.114], [0.941, 4.358, 7.425], [3.901, 0.46, 2.238]], "B": [[10.022, 3.329, 9.332], [7.371, 5.51, 0.286], [10.875, 7.084, 0.75], [1.278, 0.436, 1.364], [9.305, 9.138, 9.056], [0.091, 9.167, 2.139], [4.976, 2.819, 6.867], [8.047, 10.511, 10.653]], "O": [[9.7, 4.747, 3.661], [2.514, 1.26, 6.26], [7.114, 0.953, 5.149], [6.339, 10.589, 7.333], [8.538, 9.62, 4.762], [2.213, 1.337, 1.984], [7.656, 6.032, 8.087], [7.822, 0.31, 2.709], [6.83, 5.049, 4.025], [10.857, 0.457, 6.5], [8.52, 4.841, 5.928], [6.179, 2.328, 7.297], [10.831, 3.081, 6.684], [1.774, 9.714, 5.481], [8.266, 5.057, 1.264], [5.646, 8.079, 2.112], [3.417, 3.567, 1.95], [2.22, 8.952, 10.098], [8.177, 9.523, 9.675], [0.764, 10.374, 2.182], [4.751, 5.715, 1.322], [6.043, 9.817, 3.985], [9.117, 0.32, 0.159], [1.813, 10.468, 8.048], [5.757, 5.571, 6.405], [5.701, 7.327, 4.622], [9.596, 3.176, 10.67], [4.031, 5.3, 4.423], [1.034, 0.705, 0.091], [1.962, 4.79, 6.131], [4.13, 9.295, 6.484], [9.296, 8.187, 8.111], [4.459, 7.892, 10.734], [10.572, 9.802, 9.316], [0.367, 4.04, 9.181], [2.645, 7.219, 5.588], [0.001, 8.458, 0.974], [5.381, 1.26, 1.985], [5.981, 8.001, 7.749], [6.836, 10.799, 0.295], [4.156, 3.499, 7.712], [8.561, 1.307, 7.199], [0.995, 7.945, 7.951], [2.22, 5.396, 0.531], [3.715, 10.244, 0.894], [10.341, 5.845, 7.453], [10.458, 8.687, 3.288], [4.051, 3.947, 10.31], [4.509, 9.852, 9.09], [2.318, 2.788, 4.17], [4.997, 5.818, 8.793], [2.37, 5.18, 8.652], [0.711, 3.641, 2.267], [10.755, 6.218, 1.796], [7.115, 4.424, 10.346], [10.386, 7.937, 5.764], [3.72, 0.591, 3.973], [7.554, 2.403, 1.22], [0.085, 6.655, 10.36], [1.436, 5.676, 3.754], [8.553, 7.011, 4.238], [3.691, 8.783, 3.836], [9.001, 3.802, 8.432], [4.597, 2.576, 5.575], [10.385, 1.811, 8.847], [6.85, 6.757, 0.198]], "Si": [[1.523, 0.033, 6.515], [7.416, 10.626, 4.15], [8.798, 5.069, 7.486], [3.622, 4.677, 0.803], [3.077, 8.754, 5.356], [5.234, 9.441, 7.685], [10.121, 1.739, 7.186], [0.196, 5.089, 2.878], [5.411, 7.115, 0.852], [9.465, 8.326, 4.486], [1.241, 9.235, 8.892], [8.403, 5.392, 4.396], [2.523, 5.706, 4.975], [2.108, 2.899, 2.59], [6.101, 6.394, 7.764], [8.19, 3.607, 0.432], [6.872, 0.983, 1.556], [7.029, 1.054, 6.757], [3.917, 4.613, 8.837], [10.498, 7.485, 7.282], [3.332, 1.78, 4.957], [5.273, 8.483, 3.61], [5.552, 5.731, 4.81], [3.781, 9.333, 10.469]]}}, "run_times": ["melt and quench on the learned potential PET-MAD-S 1.6 (with VASP's single points, to correct its pressure), 6 runs (97 to 102 atoms): 4,787 to 9,011 s each on 4 vCPUs (AMD EPYC).", "r²SCAN+rVV10 relaxation in VASP, 6 runs (97 to 102 atoms): 267 to 595 s each on 16 vCPUs (AMD EPYC).", "r²SCAN response to a field in VASP, 4 runs (97 to 102 atoms): 682 to 1,760 s each on 16 vCPUs (AMD EPYC, Intel Xeon).", "r²SCAN+rVV10 force constants in VASP, 4 runs (97 to 102 atoms): 602 to 713 s each on 16 vCPUs (AMD EPYC, Intel Xeon).", "r²SCAN+rVV10 elastic constants in VASP, 6 runs (97 to 102 atoms): 737 to 1,044 s each on 16 vCPUs (AMD EPYC).", "HSE06 levels in VASP, 4 runs (97 to 102 atoms): 137 to 168 s each on 16 vCPUs (AMD EPYC).", "r²SCAN optical spectrum in VASP, 4 runs (97 to 102 atoms): 417 to 656 s each on 16 vCPUs (AMD EPYC, Intel Xeon).", "r²SCAN response to a field in VASP (again, by damped steps, as the Born charges had missed their sum rule), 3 runs (97 to 102 atoms): 944 to 2,067 s each on 16 vCPUs (AMD EPYC, Intel Xeon)."]}